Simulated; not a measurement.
{"formula": "Bi2GeO5", "space_group": "C2/c", "property": "band gap", "method": {"name": "HSE06, without phonons or spin–orbit coupling, but for the values that name the coupling", "program": "dft", "known_error": "In our tests on 56 compounds of Tl, Pb or Bi, HSE06 without spin–orbit coupling missed the measured gap by 0.5 eV on average, and was usually too wide."}, "notes": ["The change that spin–orbit coupling makes to the gap is from HSE06 made self-consistent with it.", "HSE06's band edges weren't searched for again with the coupling, so its gap with that may really be narrower.", "In our tests on 16 gaps under 4 eV, HSE06 with the coupling was 0.2 eV narrower than measured on average, and it can be 1 eV narrower in an ionic crystal.", "Coordinates of k are in the reciprocal axes of the conventional cell."], "caution": "The crystal's structure or ground state is in some doubt; see the notes after the results.", "values": {"band_gap_eV": 3.83, "gap_type": "indirect", "valence_top_at": "zone-boundary point k = (1, 0, −0.5)", "conduction_bottom_at": "zone-boundary point k = (0.5, 0.5, −0.5)", "least_direct_gap_eV": 3.86, "least_direct_gap_at": "zone-boundary point k = (0.5, 0.5, −0.5)", "band_gap_with_spin_orbit_eV": 3.42, "gap_type_with_spin_orbit": "indirect, but nearly direct", "least_direct_gap_with_spin_orbit_eV": 3.44}, "measured": ["Measured on Bi2GeO5 (orthorhombic, Cmc21): optical gap 3.35 eV (powder, nanostructure, from absorption edge near 370 nm, nanosheet microflowers, UV-vis diffuse reflectance)."], "structure": {"cell": {"a": 15.097, "b": 7.027, "c": 11.242, "beta": 122.27}, "sites": [["Bi", "8f", 0.0461, 0.2442, 0.4911], ["Bi", "8f", 0.1431, 0.1114, 0.8463], ["Ge", "8f", 0.1825, 0.4088, 0.3141], ["O", "8f", 0.0239, 0.086, 0.9079], ["O", "8f", 0.0883, 0.5072, 0.1515], ["O", "8f", 0.1263, 0.2017, 0.3339], ["O", "8f", 0.1982, 0.1339, 0.6727], ["O", "8f", 0.2046, 0.4357, 0.9504]], "relaxed_in": "r²SCAN", "starting_structure": "a calculated one from the Alexandria database"}, "ground_state": {"method": "r²SCAN", "program": "dft", "energy_above_hull_meV_per_atom": 51, "band_gap_eV": 3.11, "band_gap_with_spin_orbit_eV": 2.71, "magnetic_order": "none"}, "notes_on_the_results": {"notes": ["The remaining notes are on the crystal's structure and ground state.", "Another structure of this formula, one from the Materials Project in space group Cmc2_1, lies 43 meV per atom below the crystal.", "The ground state's band edges weren't searched for again with spin–orbit coupling, so its gap with that may be too wide."]}, "run_times": {"this_property": ["HSE06 single point with band energies, 2 runs (32 atoms, 12 k-points): 37 s (bands at 1 k-point) and 50 s (bands at 5 k-points) on 16 vCPUs (AMD EPYC).", "HSE06+SOC single point with band energies (32 atoms, 12 k-points, bands at 1 k-point): 3.9 min on 32 vCPUs (AMD EPYC).", "Together these used 2.5 vCPU-hours."]}}